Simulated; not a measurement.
{"material": "amorphous SiO₂/largely crystalline HfO₂ with an oxide layer of 75% Nb and 25% Sn", "family": "dipole layers between amorphous silica and largely crystalline hafnia", "design": {"dopant": "Nb", "codopant": "Sn", "share": 25}, "added_cations_1e14_per_cm2": {"Nb": 5.44, "Sn": 1.81}, "method": "Learned potentials made this structure. NEP89 quenched the two films, and PET-MAD relaxed them, and then, with every mass set to 25 u, melted the middle of the stack at 5000 K, held it at 3200 K for 4.5 ps, cooled it to 1400 K in 9 ps and then to 100 K, and relaxed it. r²SCAN at 500 eV (PAW, Γ point, dipole correction) then relaxed it for up to 12 steps, towards 0.12 eV/Å. Atoms tagged 0 stayed where the potentials put them, and those tagged 2 moved as one body. The undoped stacks' and crystalline oxides' values were calculated beforehand in the DFT code, with the same PAW files. A threshold shift is the vacuum step of a blank, which is the same stack with a layer of HfO₂, less this stack's.", "check_against_measurements": "This method missed its check: for six elements, differences between mean shifts were 0.32 V off, where 0.25 was allowed and predicting no change gives 0.44. That supports a large change's direction, and not its size. The other quantities are unchecked. No measured shift was compared for Nb. No measured shift was compared for Sn.", "limits": "There is no silicon channel, gate metal or fixed charge, and the layer was put at the interface by hand. The potentials have no explicit long-range electrostatics. PET-MAD's energies favour large dipoles more than r²SCAN's do, so it probably exaggerates differences between layers. The slab's free faces can set its gap. The melt's height is fixed by an assumed volume for each oxide, which the added thickness mostly repeats.", "note": "This is one small glass. Its step scatters from glass to glass by 0.6 to 1.2 V, depending on the layer, so only the mean of many is a prediction. A state's shares are as the DFT code divides it among the atoms, and another division would give other shares.", "zero_of_the_shifts": "The blank only adds HfO₂ to HfO₂, which should shift nothing, yet its vacuum step lies 0.26 ± 0.05 V from that of the stack with no layer, for an unknown cause. So the zero of these shifts is unsure by about that much, and those from the blank were mostly more negative than the measured ones. This layer's mean shift is negative from the blank and positive from the stack with no layer, so the calculation doesn't show which way it moves a threshold.", "threshold_shift_of_all_cells_V": {"mean": -0.261, "standard_error": 0.077, "cells": 123, "mean_from_the_stack_with_no_layer": 0.012}, "r2SCAN": {"vacuum_step_hafnia_less_silica_eV": 1.154, "slab_gap_eV": 1.996, "highest_filled_state_shares": {"O": 0.95, "Si": 0.0, "Hf": 0.05, "Sn": 0.0, "Nb": 0.0}, "lowest_empty_state_shares": {"O": 0.54, "Si": 0.46, "Hf": 0.0, "Sn": 0.0, "Nb": 0.01}, "threshold_shift_V": -2.799, "largest_force_left_eV_per_angstrom": 0.049, "dopants": {"Nb": {"effective_coordination_number": 4.42, "oxygen_bond_angstrom": 1.9, "share_of_its_oxygens_on_Si": 0.39, "share_of_its_oxygens_on_Hf": 0.43}, "Sn": {"effective_coordination_number": 5.28, "oxygen_bond_angstrom": 2.031, "share_of_its_oxygens_on_Si": 0.09, "share_of_its_oxygens_on_Hf": 0.45}}, "Si_O_Si_bridges": 41, "oxygens_on_one_Si": 13, "O_O_bonds": 0}, "structure_from_the_learned_potentials": {"cell_angstrom": [10.5, 10.5, 30.0], "elements": "O O O O O O Si Si Si O O O Si O Si Si Si Si O O O O O Si O O O Si O O Si O O O Si O O O Si O O Si O O O O O Si Si O Si O O O O O Si O O Si O Si O Si Si Si O O Si O O O O Hf Hf O Hf Hf O O Hf O O O Hf O O O O O O O Hf O Hf O O O O O Hf Hf O O O Hf Hf Hf O Hf O Hf O O O Hf O Hf O O O O O Hf O O O O O Hf O O Hf O Hf O O O Hf O O Hf Hf O O Sn O O Nb O O O O O O O O Nb O O O O O Nb O Sn Nb Nb O O Nb", "tags": "110011000000110100011000011101011011011011000001000010111000010101010111122221121222212121222121212221222112111121121212212111122212111111112212111111111111111111111111111", "positions_angstrom": [[3.932, 7.962, 15.945], [3.879, 8.003, 10.488], [2.245, 6.961, 6.123], [9.739, 0.756, 5.337], [0.931, 1.375, 11.232], [6.78, 10.06, 10.443], [4.377, 3.445, 6.905], [8.325, 4.834, 6.685], [2.793, 5.748, 7.052], [3.972, 4.904, 6.272], [1.731, 2.239, 8.975], [9.006, 8.667, 5.664], [0.553, 0.568, 16.583], [0.365, 10.313, 15.134], [6.05, 4.673, 8.913], [7.71, 0.374, 11.495], [5.438, 9.182, 6.741], [8.047, 7.608, 6.461], [8.058, 1.578, 7.107], [2.554, 3.24, 11.636], [4.971, 9.045, 12.59], [2.16, 9.079, 7.874], [0.265, 2.458, 6.913], [9.608, 6.411, 8.696], [4.755, 3.789, 8.465], [0.403, 3.945, 10.386], [10.477, 9.841, 12.53], [0.073, 0.037, 11.09], [3.973, 8.956, 6.066], [8.76, 3.962, 11.828], [6.451, 1.424, 6.985], [7.089, 1.854, 11.706], [9.562, 0.636, 17.299], [10.213, 9.863, 7.544], [9.906, 4.909, 11.222], [0.128, 5.803, 12.323], [1.187, 9.284, 5.466], [5.688, 6.223, 9.41], [2.522, 3.653, 13.245], [9.506, 5.06, 7.798], [9.288, 6.017, 10.204], [1.036, 6.013, 13.641], [5.422, 9.258, 8.384], [1.712, 4.614, 7.523], [3.032, 2.526, 6.791], [6.487, 8.022, 6.334], [5.645, 2.652, 6.273], [4.414, 7.145, 9.322], [9.346, 2.083, 6.247], [3.34, 6.514, 8.364], [2.411, 8.58, 6.338], [6.914, 4.845, 7.532], [6.414, 4.07, 12.878], [8.411, 7.38, 8.07], [0.608, 9.508, 9.973], [9.089, 0.518, 10.687], [1.454, 2.715, 10.546], [0.404, 7.352, 8.467], [8.251, 6.157, 5.748], [1.647, 2.975, 7.546], [6.047, 0.08, 6.181], [3.878, 9.37, 11.466], [5.942, 1.275, 8.518], [7.238, 3.468, 11.65], [10.173, 9.781, 5.923], [5.598, 0.009, 9.473], [8.738, 3.546, 5.763], [4.271, 0.058, 10.389], [0.667, 8.96, 8.488], [6.738, 3.989, 10.178], [2.431, 9.598, 12.044], [3.883, 3.082, 13.925], [8.773, 9.358, 21.005], [2.072, 4.392, 23.131], [9.069, 4.386, 23.137], [0.32, 0.251, 22.839], [0.325, 6.976, 24.232], [7.28, 8.026, 20.557], [5.739, 9.459, 20.731], [7.323, 5.502, 22.852], [7.975, 2.275, 17.025], [7.323, 0.252, 22.846], [5.574, 5.832, 24.663], [0.304, 2.973, 22.648], [3.821, 1.723, 24.232], [9.037, 4.092, 20.869], [2.07, 0.583, 24.649], [3.783, 1.339, 18.958], [5.569, 3.02, 24.617], [6.507, 8.159, 15.09], [2.08, 8.276, 24.595], [3.839, 8.225, 22.644], [0.316, 1.724, 24.231], [5.839, 6.514, 17.71], [3.83, 6.978, 24.232], [0.381, 1.186, 19.281], [9.076, 8.273, 24.609], [8.983, 1.534, 20.748], [2.076, 5.836, 24.655], [2.064, 3.023, 24.598], [5.575, 9.638, 23.128], [1.94, 5.291, 19.234], [9.072, 0.578, 24.657], [3.824, 0.252, 22.837], [5.58, 8.274, 24.607], [7.347, 2.672, 20.556], [5.418, 0.132, 19.12], [5.575, 4.387, 23.14], [8.439, 6.498, 17.306], [3.849, 2.797, 20.514], [7.695, 6.17, 19.891], [9.917, 7.908, 17.638], [5.566, 0.578, 24.655], [5.615, 1.626, 20.612], [2.062, 4.048, 20.95], [7.319, 1.724, 24.239], [5.711, 4.121, 20.995], [9.071, 9.637, 23.13], [3.654, 9.294, 18.87], [9.078, 5.83, 24.661], [3.829, 2.974, 22.651], [1.341, 7.604, 13.813], [3.827, 5.5, 22.847], [2.086, 0.174, 19.468], [7.334, 1.102, 18.669], [7.286, 3.767, 18.731], [5.162, 5.414, 15.07], [9.062, 3.021, 24.615], [7.317, 2.971, 22.654], [2.073, 9.642, 23.124], [0.095, 6.387, 18.777], [0.321, 5.499, 22.846], [3.51, 7.893, 20.531], [2.266, 9.454, 21.022], [9.203, 10.491, 19.364], [9.348, 3.762, 16.914], [8.073, 8.659, 18.681], [2.196, 6.55, 20.761], [0.338, 2.689, 20.624], [0.232, 9.184, 18.957], [0.319, 8.223, 22.646], [7.327, 6.978, 24.239], [9.078, 5.033, 18.845], [7.329, 8.222, 22.649], [1.099, 7.857, 16.54], [5.765, 5.334, 19.35], [5.95, 9.384, 17.537], [5.981, 0.157, 14.927], [1.394, 9.445, 13.758], [2.984, 9.999, 14.566], [1.831, 4.696, 17.023], [8.627, 8.883, 16.072], [8.299, 1.266, 15.242], [0.222, 5.491, 14.918], [2.967, 6.965, 18.426], [1.035, 2.084, 16.46], [1.846, 10.306, 17.307], [7.757, 10.086, 14.798], [3.924, 4.388, 19.14], [6.416, 2.979, 16.034], [2.184, 1.632, 20.889], [0.342, 3.934, 19.071], [2.472, 5.298, 13.341], [5.517, 3.829, 14.573], [7.858, 10.055, 12.884], [4.78, 9.111, 14.558], [6.902, 7.84, 16.986], [0.656, 3.886, 15.975], [1.26, 3.199, 14.14], [5.339, 6.977, 20.444], [2.726, 8.371, 17.242]]}, "structure_after_r2SCAN": {"cell_angstrom": [10.5, 10.5, 30.0], "elements": "O O O O O O Si Si Si O O O Si O Si Si Si Si O O O O O Si O O O Si O O Si O O O Si O O O Si O O Si O O O O O Si Si O Si O O O O O Si O O Si O Si O Si Si Si O O Si O O O O Hf Hf O Hf Hf O O Hf O O O Hf O O O O O O O Hf O Hf O O O O O Hf Hf O O O Hf Hf Hf O Hf O Hf O O O Hf O Hf O O O O O Hf O O O O O Hf O O Hf O Hf O O O Hf O O Hf Hf O O Sn O O Nb O O O O O O O O Nb O O O O O Nb O Sn Nb Nb O O Nb", "tags": "110011000000110100011000011101011011011011000001000010111000010101010111122221121222212121222121212221222112111121121212212111122212111111112212111111111111111111111111111", "positions_angstrom": [[4.104, 7.978, 15.871], [3.835, 8.036, 10.483], [2.245, 6.961, 6.123], [9.739, 0.756, 5.337], [0.887, 1.432, 11.227], [6.813, 10.023, 10.395], [4.377, 3.445, 6.905], [8.325, 4.834, 6.685], [2.793, 5.748, 7.052], [3.972, 4.904, 6.272], [1.731, 2.239, 8.975], [9.006, 8.667, 5.664], [0.725, 0.638, 16.537], [0.483, 10.408, 15.083], [6.05, 4.673, 8.913], [7.75, 0.343, 11.44], [5.438, 9.182, 6.741], [8.047, 7.608, 6.461], [8.058, 1.578, 7.107], [2.666, 3.19, 11.586], [4.991, 9.035, 12.542], [2.16, 9.079, 7.874], [0.265, 2.458, 6.913], [9.608, 6.411, 8.696], [4.755, 3.789, 8.465], [0.54, 4.031, 10.373], [10.526, 9.851, 12.542], [0.113, 0.037, 11.104], [3.973, 8.956, 6.066], [8.86, 3.86, 11.712], [6.451, 1.424, 6.985], [7.121, 1.827, 11.608], [9.733, 0.756, 17.23], [10.213, 9.863, 7.544], [9.965, 4.909, 11.208], [0.106, 5.809, 12.342], [1.187, 9.284, 5.466], [5.66, 6.206, 9.426], [2.625, 3.673, 13.183], [9.506, 5.06, 7.798], [9.307, 6.01, 10.199], [1.131, 6.039, 13.578], [5.422, 9.258, 8.384], [1.712, 4.614, 7.523], [3.032, 2.526, 6.791], [6.487, 8.022, 6.334], [5.645, 2.652, 6.273], [4.381, 7.12, 9.374], [9.346, 2.083, 6.247], [3.34, 6.514, 8.364], [2.411, 8.58, 6.338], [6.914, 4.845, 7.532], [6.537, 4.078, 12.819], [8.411, 7.38, 8.07], [0.656, 9.519, 9.965], [9.128, 0.458, 10.632], [1.504, 2.729, 10.548], [0.404, 7.352, 8.467], [8.251, 6.157, 5.748], [1.647, 2.975, 7.546], [6.047, 0.08, 6.181], [3.885, 9.42, 11.461], [5.942, 1.275, 8.518], [7.314, 3.432, 11.592], [10.173, 9.781, 5.923], [5.618, 0.002, 9.467], [8.738, 3.546, 5.763], [4.298, 0.086, 10.371], [0.667, 8.96, 8.488], [6.788, 3.981, 10.134], [2.451, 9.746, 12.012], [3.997, 3.16, 13.874], [8.956, 9.356, 20.899], [2.255, 4.38, 23.038], [9.252, 4.374, 23.044], [0.503, 0.239, 22.746], [0.508, 6.964, 24.139], [7.455, 8.027, 20.476], [5.918, 9.45, 20.63], [7.506, 5.489, 22.759], [8.123, 2.304, 16.957], [7.506, 0.24, 22.753], [5.757, 5.82, 24.57], [0.487, 2.96, 22.555], [4.004, 1.711, 24.139], [9.213, 4.09, 20.763], [2.253, 0.571, 24.556], [3.972, 1.36, 18.862], [5.752, 3.008, 24.523], [6.673, 8.233, 14.985], [2.263, 8.264, 24.502], [4.022, 8.213, 22.551], [0.499, 1.712, 24.138], [5.993, 6.525, 17.634], [4.013, 6.966, 24.138], [0.556, 1.16, 19.229], [9.258, 8.261, 24.516], [9.148, 1.534, 20.655], [2.259, 5.824, 24.562], [2.246, 3.01, 24.505], [5.758, 9.626, 23.034], [2.114, 5.294, 19.151], [9.254, 0.566, 24.564], [4.007, 0.24, 22.744], [5.763, 8.262, 24.514], [7.524, 2.67, 20.486], [5.594, 0.143, 19.04], [5.758, 4.375, 23.047], [8.584, 6.509, 17.202], [4.028, 2.803, 20.424], [7.869, 6.169, 19.807], [10.086, 7.899, 17.522], [5.749, 0.565, 24.562], [5.794, 1.623, 20.528], [2.24, 4.041, 20.845], [7.502, 1.712, 24.146], [5.89, 4.122, 20.893], [9.254, 9.625, 23.037], [3.834, 9.305, 18.766], [9.261, 5.818, 24.568], [4.012, 2.961, 22.558], [1.46, 7.624, 13.669], [4.01, 5.488, 22.754], [2.281, 0.192, 19.392], [7.491, 1.099, 18.572], [7.469, 3.765, 18.628], [5.336, 5.495, 14.98], [9.245, 3.009, 24.522], [7.5, 2.959, 22.561], [2.256, 9.63, 23.031], [0.272, 6.379, 18.636], [0.504, 5.486, 22.753], [3.682, 7.896, 20.449], [2.439, 9.446, 20.919], [9.355, 10.496, 19.278], [9.52, 3.771, 16.822], [8.224, 8.646, 18.581], [2.38, 6.545, 20.668], [0.517, 2.683, 20.537], [0.37, 9.183, 18.809], [0.502, 8.211, 22.553], [7.51, 6.966, 24.145], [9.253, 5.034, 18.768], [7.512, 8.21, 22.556], [1.252, 7.951, 16.375], [5.94, 5.34, 19.261], [6.129, 9.41, 17.431], [6.072, 0.229, 14.856], [1.482, 9.474, 13.762], [3.096, 10.001, 14.518], [2.053, 4.722, 16.932], [8.776, 8.929, 15.999], [8.393, 1.28, 15.175], [0.4, 5.543, 14.909], [3.08, 6.987, 18.312], [1.268, 2.131, 16.393], [2.007, 10.348, 17.233], [7.862, 10.099, 14.741], [4.104, 4.402, 19.044], [6.568, 3.061, 15.963], [2.377, 1.635, 20.802], [0.518, 3.924, 18.971], [2.541, 5.318, 13.17], [5.645, 3.886, 14.529], [7.9, 10.042, 12.82], [4.919, 9.164, 14.515], [7.057, 7.847, 16.907], [0.83, 3.92, 15.946], [1.355, 3.235, 14.062], [5.507, 6.977, 20.336], [2.874, 8.401, 17.155]]}, "run_times": ["melt and quench of 2 cells with the learned potential PET-MAD, 64 runs (171 atoms): 3,361 to 6,929 s each on 4 vCPUs (AMD EPYC, Intel Xeon).", "r²SCAN relaxation, 128 runs (171 atoms): 155 to 892 s each on 16 vCPUs (AMD EPYC, Intel Xeon).", "HSE06 single point, 4 runs (171 atoms): 633 to 824 s each on 16 vCPUs (AMD EPYC, Intel Xeon)."]}